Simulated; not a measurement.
{"formula": "AgAuO2", "space_group": "P2_1/c", "property": "point defect", "of": {"defect": "O vacancy"}, "method": {"name": "DD-RSH-CAM supercell at one k-point, with the atoms held where r²SCAN left them after a search in PBEsol, and corrected for its size", "program": "VASP 6.6.1, with our DFT code for the band gap and the permittivities, and pydefect 0.10.1 for the correction", "known_error": "Seven anion vacancies' levels were 0.2 eV from measured ones on average."}, "notes": ["Charges from +2 to −2 were calculated, in a supercell of 64 atoms whose images lie 10.3 Å apart. There, at one mean-value k-point, away from Γ, VASP relaxed twelve defect structures with PBEsol, and then, with r²SCAN, the best at each charge that the defect held. A relaxation stops, often at its first step in the second functional, once it is predicted to gain under 4 meV more in the first or 8 meV in the second, and that gain is counted. One that runs out of steps may have up to 50 meV left. The size correction (after Kumagai and Oba) uses a static permittivity of 8.6 to 17.8 by axis.", "The remaining notes are on the crystal's structure and ground state.", "r²SCAN puts Cu's and Ag's filled d levels too high, so such a compound's gap is typically 0.8 to 1.5 eV too narrow, and can close."], "caution": "Some of these results are doubtful; see the notes after them.", "structure": {"cell": {"a": 5.663, "b": 3.852, "c": 5.478, "beta": 104.6}, "sites": [["Ag", "2a", 0, 0, 0], ["Au", "2d", 0.5, 0, 0.5], ["O", "4e", 0.3021, 0.2062, 0.7202]], "relaxed_in": "r²SCAN", "starting_structure": "a calculated one from the Materials Project"}, "values": {"host_band_gap_eV": 2.29, "stable_charges": [0, -1, -2], "transition_levels": [{"charges": "0/-1", "above_valence_band_eV": 1.53, "below_conduction_band_eV": 0.76}, {"charges": "-1/-2", "above_valence_band_eV": 2.05, "below_conduction_band_eV": 0.25}]}, "ground_state": {"method": "r²SCAN", "program": "our DFT code", "energy_above_hull_meV_per_atom": 0, "magnetic_order": "none"}, "notes_on_the_results": {"notes": ["VASP then ran DD-RSH-CAM on three of the defect's structures and on the perfect cell, with the atoms held. Those are the states that were stable in r²SCAN or might become so, and the hybrid hasn't tested any other charge. The valence-band top is the perfect cell's highest level, moved by r²SCAN's step from its k-point to the true top, and the gap of 2.3 eV is DD-RSH-CAM's by our DFT code. These values leave out spin–orbit coupling, which widens the ground state's gap by 0.03 eV. DD-RSH-CAM's share of exact exchange falls from 100% at short range to 12% at long range, which is the inverse of the crystal's electronic permittivity, and is half way between at 0.3 Å. Where a band edge is made of d levels whose shell isn't full, DD-RSH-CAM's gap can be far too wide: by 1 to 3 eV in the monoxides from MnO to NiO (Liu et al., 2020, J. Phys.: Condens. Matter 32, 015502). In our tests it is 0.7 eV too wide in TiO₂, whose shell is empty, and in LiCoO₂, whose cobalt has no moment, it is 6.5 eV where HSE06 gives 4.2.", "As the Fermi level rises through the gap, the defect's charge goes from 0 to −1, then −2. (0/−1) lies 1.53 eV above the valence-band top and 0.76 eV below the conduction-band bottom. (−1/−2) lies 2.05 eV above the valence-band top and 0.25 eV below the conduction-band bottom. No positive state was found to be stable in the gap.", "Counting from the valence-band top, the study from r²SCAN's energies, in HSE06's gap of 1.8 eV, has (0/−1) at 1.43 eV; (−1/−2) at 1.78 eV. That puts (0/−1) 0.38 eV and (−1/−2) 0.03 eV below HSE06's conduction-band bottom.", "At a charge of 0, its 2 nearest Au (at first 2.01 Å away) move about 0.25 Å inwards, and its nearest Ag (at first 2.15 Å away) moves about 0.4 Å inwards. At a charge of −1, with one unpaired electron and 77% of the atoms' spin on two Au and two O, its 2 nearest Au (at first 2.01 Å away) move about 0.25 Å inwards, and its nearest Ag (at first 2.15 Å away) moves about 0.4 Å inwards. At a charge of −2, its 2 nearest Au (at first 2.01 Å away) move about 0.2 Å inwards, and its nearest Ag (at first 2.15 Å away) moves about 0.4 Å inwards.", "At a charge of −2, DD-RSH-CAM leaves a force of 0.7 eV/Å, net of any in the perfect cell, on an atom, so that state might gain up to some tenths of an eV by relaxing.", "That near the conduction-band bottom, and at so high a charge, (−1/−2) may not lie in the gap at all, given the error of the correction for the cell's size.", "The remaining notes are on the crystal's structure and ground state.", "Only estimates put some other structures of this formula higher, so one may still be lower. They rest partly on a stored DFT result in VASP's r²SCAN, shifted by a fit to the scale of our DFT code's r²SCAN, and partly on a structure that a learned potential relaxed, and DFT didn't."]}, "run_times": {"this_property": ["Our DFT code, r²SCAN DFPT permittivity and Born charges with their ground state (8 atoms, 210 k-points, further k-points of its own for the field's response): 27 s on 16 vCPUs (AMD EPYC).", "Our DFT code, RPA@r²SCAN dielectric matrix at one q-point with its ground state (8 atoms, 6 k-points, 1,038 empty bands, 150 eV screening cutoff): 15 s on 16 vCPUs (Intel Xeon).", "Our DFT code, DD-RSH-CAM single point (8 atoms, 147 k-points): 44 s on 16 vCPUs (AMD EPYC).", "Our DFT code, DD-RSH-CAM's screened stand-in single point with band energies (8 atoms, 147 k-points, bands at 3 k-points): 81 s on 16 vCPUs (AMD EPYC).", "Our DFT code, r²SCAN single point (8 atoms, 90 k-points): 6 s on 4 vCPUs (AMD EPYC).", "Our DFT code, HSE06 single point with band energies (8 atoms, 147 k-points, bands at 3 k-points): 68 s on 16 vCPUs (AMD EPYC).", "Our DFT code, r²SCAN single point with band energies (8 atoms, 160 k-points, bands at 4 k-points): 8 s on 4 vCPUs (AMD EPYC).", "Our DFT code, r²SCAN DFPT Γ-point phonons, permittivity and Born charges with their ground state (8 atoms, 210 k-points, further k-points of its own for the field's response): 49 s on 16 vCPUs (AMD EPYC).", "pydefect, finite-size charge corrections, 13 runs: 2 to 3 s each on 4 vCPUs, summing to 32 s.", "Its runs, timed or not, include those on the perfect crystal, and the semilocal search for the defect's structures."]}}